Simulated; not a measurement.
{"material": "amorphous SiO₂/largely crystalline HfO₂ with an oxide layer of 75% Ti and 25% Ta", "family": "dipole layers between amorphous silica and largely crystalline hafnia", "design": {"dopant": "Ti", "codopant": "Ta", "share": 25}, "added_cations_1e14_per_cm2": {"Ta": 1.81, "Ti": 5.44}, "method": "Learned potentials made this structure. NEP89 quenched the two films, and PET-MAD relaxed them, and then, with every mass set to 25 u, melted the middle of the stack at 5000 K, held it at 3200 K for 4.5 ps, cooled it to 1400 K in 9 ps and then to 100 K, and relaxed it. r²SCAN at 500 eV (PAW, Γ point, dipole correction) then relaxed it for up to 12 steps, towards 0.12 eV/Å. Atoms tagged 0 stayed where the potentials put them, and those tagged 2 moved as one body. The undoped stacks' and crystalline oxides' values were calculated beforehand in the DFT code, with the same PAW files. A threshold shift is the vacuum step of a blank, which is the same stack with a layer of HfO₂, less this stack's.", "check_against_measurements": "This method missed its check: for six elements, differences between mean shifts were 0.32 V off, where 0.25 was allowed and predicting no change gives 0.44. That supports a large change's direction, and not its size. The other quantities are unchecked. Measured with Ti alone, in other stacks: about +0.25 V for 1 nm of its oxide (Maeng et al., Applied Physics Letters 96, 082905, 2010).", "limits": "There is no silicon channel, gate metal or fixed charge, and the layer was put at the interface by hand. The potentials have no explicit long-range electrostatics. PET-MAD's energies favour large dipoles more than r²SCAN's do, so it probably exaggerates differences between layers. The slab's free faces can set its gap. The melt's height is fixed by an assumed volume for each oxide, which the added thickness mostly repeats.", "note": "This is one small glass. Its step scatters from glass to glass by 0.6 to 1.2 V, depending on the layer, so only the mean of many is a prediction. A state's shares are as the DFT code divides it among the atoms, and another division would give other shares.", "zero_of_the_shifts": "The blank only adds HfO₂ to HfO₂, which should shift nothing, yet its vacuum step lies 0.26 ± 0.05 V from that of the stack with no layer, for an unknown cause. So the zero of these shifts is unsure by about that much, and those from the blank were mostly more negative than the measured ones.", "threshold_shift_of_all_cells_V": {"mean": -0.002, "standard_error": 0.066, "cells": 128, "mean_from_the_stack_with_no_layer": 0.263}, "r2SCAN": {"vacuum_step_hafnia_less_silica_eV": -1.366, "slab_gap_eV": 3.645, "highest_filled_state_shares": {"O": 0.95, "Si": 0.01, "Hf": 0.01, "Ti": 0.02, "Ta": 0.01}, "lowest_empty_state_shares": {"O": 0.21, "Si": 0.01, "Hf": 0.02, "Ti": 0.74, "Ta": 0.03}, "threshold_shift_V": -0.022, "largest_force_left_eV_per_angstrom": 0.09, "dopants": {"Ta": {"effective_coordination_number": 4.57, "oxygen_bond_angstrom": 1.906, "share_of_its_oxygens_on_Si": 0.1, "share_of_its_oxygens_on_Hf": 0.6}, "Ti": {"effective_coordination_number": 4.1, "oxygen_bond_angstrom": 1.841, "share_of_its_oxygens_on_Si": 0.25, "share_of_its_oxygens_on_Hf": 0.35}}, "Si_O_Si_bridges": 45, "oxygens_on_one_Si": 6, "O_O_bonds": 0}, "structure_from_the_learned_potentials": {"cell_angstrom": [10.5, 10.5, 29.0], "elements": "O O O Si O O Si Si O O O O O O Si O O Si Si O O O Si O O Si Si Si Si O O O Si Si O O O O O O O O O Si O Si O O O O O O Si Si Si O Si O Si O Si O O Si O Si Si O O O O O O O Hf O O O Hf O O O Hf O O O O Hf Hf Hf O Hf Hf Hf O Hf Hf O Hf O Hf Hf O O O Hf Hf O O O O O Hf O O O Hf O O O Hf Hf O Hf O Hf Hf O O O O O O O O O Hf O O O O O O O Ti O O O O O O O Ta O Ta O Ti O O Ti Ti O Ti Ti O O O O O", "tags": "0010101110110011100001100000111101010111100011001100110001111111000011002121222112111212221121211121112122122111121222122221211111122211222212121111111111111111111111111", "positions_angstrom": [[1.993, 1.491, 8.84], [4.124, 2.274, 7.443], [3.387, 7.558, 11.182], [9.264, 4.665, 5.919], [9.031, 8.879, 9.962], [5.684, 2.677, 5.412], [4.73, 9.98, 9.506], [4.98, 4.45, 9.802], [8.215, 0.824, 10.212], [8.797, 4.752, 7.473], [5.757, 6.764, 11.715], [0.896, 5.773, 9.779], [2.145, 7.383, 7.903], [10.11, 0.345, 8.595], [5.874, 5.283, 12.409], [2.047, 9.298, 12.496], [3.693, 3.494, 9.579], [0.971, 0.713, 7.832], [4.201, 2.12, 5.837], [4.209, 0.537, 5.475], [8.827, 8.846, 5.928], [3.417, 9.642, 15.096], [8.759, 10.243, 9.156], [0.707, 1.694, 6.55], [6.186, 9.282, 5.908], [2.077, 8.446, 6.67], [9.853, 7.606, 6.238], [4.667, 9.713, 6.296], [1.328, 2.696, 12.749], [4.339, 0.269, 12.876], [8.136, 6.64, 10.586], [6.336, 4.3, 8.932], [0.854, 7.152, 8.868], [8.444, 5.125, 11.131], [7.365, 2.613, 7.542], [5.13, 4.252, 11.401], [4.688, 10.034, 7.884], [5.289, 8.478, 9.708], [1.245, 6.764, 12.218], [1.074, 8.296, 10.052], [2.138, 1.465, 12.051], [10.065, 7.369, 7.864], [2.804, 2.816, 5.264], [7.881, 3.848, 8.46], [3.358, 10.2, 10.406], [8.263, 8.166, 11.214], [1.689, 9.894, 7.275], [1.978, 3.761, 7.541], [9.851, 5.09, 11.874], [4.53, 5.976, 9.484], [3.549, 8.567, 5.995], [7.71, 10.076, 7.932], [3.038, 0.144, 11.953], [0.837, 5.39, 11.4], [2.926, 2.761, 8.41], [8.186, 3.61, 5.246], [1.425, 3.113, 6.156], [5.686, 0.597, 10.187], [6.97, 0.375, 11.164], [7.058, 9.268, 11.469], [4.778, 7.194, 10.505], [7.407, 4.774, 12.314], [1.344, 9.863, 18.346], [1.893, 8.02, 11.418], [9.304, 6.249, 5.502], [7.235, 2.443, 5.92], [7.643, 9.903, 6.321], [7.726, 0.898, 5.629], [8.591, 4.01, 9.917], [1.634, 4.05, 11.852], [0.268, 4.088, 5.585], [0.856, 7.983, 5.687], [8.249, 4.823, 23.702], [6.83, 6.807, 18.008], [1.705, 3.07, 23.326], [4.145, 4.777, 20.095], [8.247, 1.323, 23.698], [0.234, 10.071, 21.941], [9.62, 8.32, 22.227], [4.162, 1.289, 20.096], [5.253, 7.711, 16.198], [0.232, 3.072, 21.939], [5.358, 8.362, 18.199], [7.172, 1.254, 12.489], [9.409, 5.037, 20.101], [2.956, 10.078, 21.743], [2.134, 2.46, 17.553], [1.706, 10.071, 23.328], [1.706, 6.569, 23.322], [6.956, 6.57, 23.33], [9.048, 10.343, 14.152], [3.015, 2.966, 19.555], [4.372, 8.323, 22.224], [2.885, 10.228, 19.609], [3.0, 8.323, 23.694], [7.976, 10.014, 19.583], [8.027, 6.723, 19.693], [3.778, 8.328, 19.974], [6.952, 3.07, 23.327], [7.486, 6.781, 14.558], [8.091, 2.945, 19.602], [0.061, 5.113, 18.36], [0.557, 1.322, 23.754], [1.936, 2.97, 14.265], [3.0, 4.82, 23.692], [9.62, 1.321, 22.227], [0.216, 1.187, 18.339], [5.809, 8.324, 23.754], [5.482, 3.07, 21.936], [4.66, 3.005, 18.238], [9.773, 3.178, 18.408], [10.218, 1.788, 16.418], [5.66, 1.172, 17.901], [2.958, 6.572, 21.738], [0.95, 4.81, 16.513], [5.484, 6.572, 21.94], [4.367, 1.32, 22.227], [0.559, 4.824, 23.752], [9.293, 8.326, 20.074], [8.208, 10.071, 21.743], [6.955, 10.071, 23.326], [9.618, 4.821, 22.227], [8.25, 8.321, 23.7], [5.447, 4.852, 18.2], [0.559, 8.318, 23.753], [2.824, 6.418, 19.632], [10.468, 8.447, 17.567], [8.9, 4.791, 16.391], [1.206, 7.016, 18.591], [1.648, 1.447, 19.813], [6.952, 4.687, 19.492], [8.206, 6.571, 21.744], [0.234, 6.57, 21.932], [5.808, 4.821, 23.751], [9.401, 1.25, 20.049], [4.218, 10.128, 18.096], [4.371, 4.821, 22.222], [5.806, 1.32, 23.753], [2.953, 3.066, 21.739], [2.998, 1.322, 23.702], [6.864, 1.297, 19.701], [8.204, 3.074, 21.742], [5.338, 1.097, 15.895], [5.486, 10.072, 21.934], [8.72, 1.463, 13.515], [3.075, 6.934, 14.698], [9.378, 10.117, 18.064], [8.806, 8.152, 16.089], [6.726, 9.9, 17.904], [0.955, 8.457, 15.846], [9.286, 6.699, 17.995], [8.091, 2.523, 14.815], [7.835, 6.359, 16.307], [8.934, 8.074, 12.675], [2.195, 3.588, 16.049], [5.184, 5.363, 13.838], [2.214, 8.46, 14.589], [6.19, 5.164, 16.341], [10.277, 2.266, 12.858], [5.035, 10.401, 14.598], [8.18, 8.649, 14.317], [4.222, 6.486, 18.218], [8.782, 2.888, 16.425], [4.673, 6.18, 15.387], [6.514, 9.393, 14.378], [6.675, 8.344, 19.905], [3.69, 4.65, 16.202], [1.723, 4.616, 19.406], [7.367, 2.532, 17.598]]}, "structure_after_r2SCAN": {"cell_angstrom": [10.5, 10.5, 29.0], "elements": "O O O Si O O Si Si O O O O O O Si O O Si Si O O O Si O O Si Si Si Si O O O Si Si O O O O O O O O O Si O Si O O O O O O Si Si Si O Si O Si O Si O O Si O Si Si O O O O O O O Hf O O O Hf O O O Hf O O O O Hf Hf Hf O Hf Hf Hf O Hf Hf O Hf O Hf Hf O O O Hf Hf O O O O O Hf O O O Hf O O O Hf Hf O Hf O Hf Hf O O O O O O O O O Hf O O O O O O O Ti O O O O O O O Ta O Ta O Ti O O Ti Ti O Ti Ti O O O O O", "tags": "0010101110110011100001100000111101010111100011001100110001111111000011002121222112111212221121211121112122122111121222122221211111122211222212121111111111111111111111111", "positions_angstrom": [[1.993, 1.491, 8.84], [4.124, 2.274, 7.443], [3.43, 7.55, 11.196], [9.264, 4.665, 5.919], [9.049, 8.845, 9.906], [5.684, 2.677, 5.412], [4.73, 9.928, 9.484], [4.985, 4.431, 9.778], [8.218, 0.778, 10.232], [8.797, 4.752, 7.473], [5.804, 6.732, 11.646], [0.866, 5.75, 9.731], [2.145, 7.383, 7.903], [10.11, 0.345, 8.595], [5.891, 5.268, 12.368], [2.037, 9.25, 12.459], [3.707, 3.464, 9.583], [0.971, 0.713, 7.832], [4.201, 2.12, 5.837], [4.209, 0.537, 5.475], [8.827, 8.846, 5.928], [3.408, 9.617, 15.022], [8.764, 10.229, 9.145], [0.707, 1.694, 6.55], [6.186, 9.282, 5.908], [2.077, 8.446, 6.67], [9.853, 7.606, 6.238], [4.667, 9.713, 6.296], [1.293, 2.623, 12.584], [4.317, 0.221, 12.774], [8.179, 6.594, 10.558], [6.346, 4.327, 8.912], [0.854, 7.152, 8.868], [8.465, 5.087, 11.126], [7.365, 2.613, 7.542], [5.161, 4.225, 11.368], [4.688, 10.034, 7.884], [5.303, 8.43, 9.657], [1.3, 6.671, 12.169], [1.078, 8.268, 10.063], [2.093, 1.382, 11.911], [10.065, 7.369, 7.864], [2.804, 2.816, 5.264], [7.881, 3.848, 8.46], [3.337, 10.122, 10.336], [8.309, 8.124, 11.162], [1.689, 9.894, 7.275], [1.978, 3.761, 7.541], [9.866, 5.059, 11.879], [4.488, 5.943, 9.465], [3.549, 8.567, 5.995], [7.71, 10.076, 7.932], [3.012, 0.081, 11.868], [0.836, 5.334, 11.336], [2.926, 2.761, 8.41], [8.186, 3.61, 5.246], [1.425, 3.113, 6.156], [5.678, 0.535, 10.176], [6.954, 0.304, 11.147], [7.082, 9.198, 11.443], [4.791, 7.159, 10.469], [7.42, 4.745, 12.306], [1.279, 9.829, 18.182], [1.917, 7.955, 11.402], [9.304, 6.249, 5.502], [7.235, 2.443, 5.92], [7.643, 9.903, 6.321], [7.726, 0.898, 5.629], [8.592, 3.962, 9.919], [1.624, 3.965, 11.691], [0.268, 4.088, 5.585], [0.856, 7.983, 5.687], [8.192, 4.799, 23.485], [6.765, 6.791, 17.831], [1.648, 3.046, 23.109], [4.104, 4.77, 19.876], [8.19, 1.3, 23.481], [0.176, 10.048, 21.724], [9.563, 8.297, 22.01], [4.116, 1.262, 19.884], [5.241, 7.7, 16.014], [0.174, 3.049, 21.722], [5.316, 8.345, 18.015], [7.098, 1.192, 12.468], [9.365, 5.011, 19.892], [2.899, 10.054, 21.526], [2.114, 2.386, 17.379], [1.648, 10.047, 23.111], [1.649, 6.546, 23.105], [6.899, 6.547, 23.113], [9.049, 10.343, 14.06], [2.965, 2.937, 19.352], [4.314, 8.299, 22.007], [2.836, 10.201, 19.401], [2.943, 8.299, 23.477], [7.924, 10.005, 19.378], [7.976, 6.692, 19.485], [3.744, 8.295, 19.756], [6.895, 3.046, 23.11], [7.472, 6.773, 14.37], [8.054, 2.925, 19.391], [0.022, 5.092, 18.152], [0.5, 1.298, 23.537], [1.899, 2.88, 14.09], [2.943, 4.796, 23.476], [9.562, 1.297, 22.01], [0.182, 1.172, 18.147], [5.751, 8.301, 23.538], [5.424, 3.046, 21.719], [4.63, 2.974, 18.061], [9.741, 3.156, 18.217], [10.235, 1.809, 16.209], [5.61, 1.15, 17.734], [2.901, 6.549, 21.521], [0.901, 4.751, 16.318], [5.427, 6.549, 21.723], [4.31, 1.296, 22.01], [0.501, 4.8, 23.535], [9.265, 8.306, 19.834], [8.15, 10.048, 21.526], [6.898, 10.047, 23.11], [9.56, 4.798, 22.01], [8.193, 8.297, 23.483], [5.388, 4.819, 18.02], [0.502, 8.295, 23.536], [2.774, 6.399, 19.407], [10.382, 8.438, 17.431], [8.846, 4.772, 16.207], [1.141, 6.984, 18.399], [1.601, 1.423, 19.626], [6.912, 4.666, 19.291], [8.149, 6.547, 21.527], [0.177, 6.547, 21.716], [5.75, 4.797, 23.534], [9.355, 1.235, 19.848], [4.169, 10.11, 17.896], [4.314, 4.797, 22.005], [5.748, 1.297, 23.536], [2.896, 3.043, 21.522], [2.941, 1.299, 23.485], [6.818, 1.282, 19.513], [8.146, 3.051, 21.526], [5.306, 1.115, 15.724], [5.429, 10.048, 21.717], [8.704, 1.438, 13.381], [2.97, 6.921, 14.655], [9.317, 10.137, 17.852], [8.729, 8.15, 15.958], [6.674, 9.88, 17.711], [0.863, 8.502, 15.71], [9.219, 6.654, 17.795], [8.067, 2.547, 14.632], [7.77, 6.328, 16.119], [9.037, 8.065, 12.598], [2.132, 3.508, 15.868], [5.111, 5.379, 13.747], [2.168, 8.478, 14.514], [6.137, 5.147, 16.173], [10.236, 2.223, 12.661], [5.025, 10.366, 14.484], [8.18, 8.651, 14.194], [4.141, 6.455, 17.959], [8.765, 2.876, 16.235], [4.568, 6.164, 15.291], [6.503, 9.372, 14.264], [6.635, 8.326, 19.717], [3.634, 4.552, 16.049], [1.688, 4.593, 19.186], [7.35, 2.496, 17.404]]}, "run_times": ["melt and quench of 2 cells with the learned potential PET-MAD, 64 runs (169 atoms): 2,321 to 8,262 s each on 4 vCPUs (AMD EPYC, Intel Xeon).", "r²SCAN relaxation, 128 runs (169 atoms): 108 to 1,834 s each on 16 vCPUs (AMD EPYC, Intel Xeon).", "HSE06 single point, 4 runs (169 atoms): 456 to 996 s each on 16 vCPUs (AMD EPYC, Intel Xeon)."]}